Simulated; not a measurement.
{"material": "amorphous Ta₅₈Ti₄₂ oxide", "family": "amorphous high-κ oxides", "design": {"base": "Ta", "second": "Ti", "second_percent": 42, "third": null, "third_percent": 0, "fourth": null, "fourth_percent": 0, "nitrogen": 0}, "nominal_atomic_percent": {"O": 69.6, "Ta": 17.63, "Ti": 12.77}, "method": "One cell of this glass, which learned potentials quenched from the melt and DFT then relaxed. One cell's values scatter about the glass's. Springs kept the hot anions from pairing. So fast a quench leaves more disorder than a real glass has, and the composition may really crystallise or unmix. VASP then calculated the cells in r²SCAN+rVV10 at one k-point, without spin. A cell counts as relaxed if no force is over 0.15 eV/Å. A learned potential proposes how the ions follow a strain or a field, and directions in which it slides are pinned. That can leave one cell's modulus a fifth too high. The moduli are Voigt's averages, an upper bound. Neighbours are counted within 1.32 times the cation's usual distance to its three nearest anions, and their means are over the cations. The mean bond length averages each kind of bond's median. The formation energy is from the elements' crystals and molecules, whose runs had their own cutoff and k-meshes, with no correction. The electrons' responses are plain r²SCAN's. The spectrum is of independent electrons on a finer mesh, with the empty bands raised by HSE06's shift. Tauc's line is fitted where α is 30,000 to 200,000 per cm, and no gap is given where it ends well below the cells' lowest transitions. The index is at 633 nm, from ε∞ in a finite field, with that spectrum's dispersion.", "check_against_measurements": {"summary": "Against measurements on dense films and bulk glasses of oxides and oxynitrides, this method's mean error, and its root-mean-square error in a change, were: density 1% low and 5% (45 cases); Young's modulus 18% low and 21% (29 cases); index 1% high and 3% (34 cases); dielectric constant κ 3% low and 37% (76 cases); Tauc gap 13% low and 23% (31 cases, and 1 with no value). Over amorphous materials of all sorts, they were 1% high and 2% for 50 bond lengths, and 1% high and 13% for 53 coordination numbers. No formation energy or thermal conductivity was compared.", "properties": {"density": {"bar": "met", "least_change_taken_as_resolved": "12%"}, "Young's modulus": {"bar": "missed, with an error in a change of 21% (23% among films), against a bar of 11% and 64% for predicting no change", "least_change_taken_as_resolved": "26%"}, "refractive index": {"bar": "missed, with an error in a change of 4.1% among films, against a bar of 3.5% and 19% for predicting no change", "least_change_taken_as_resolved": "7%"}, "dielectric constant κ": {"bar": "missed, with an error in a change of 37% (45% among films), against a bar of 15% and 90% for predicting no change", "least_change_taken_as_resolved": "57%"}, "Tauc gap": {"bar": "missed, with an error in a change of 23%, against a bar of 9% and 39% for predicting no change", "least_change_taken_as_resolved": "26%"}, "mean bond length": {"bar": "missed, with an error in a change of 2.7% among films, against a bar of 2% and 22% for predicting no change", "least_change_taken_as_resolved": "4%"}, "mean coordination number": {"bar": "missed, with an error in a change of 13% (15% among films), against a bar of 10% and 69% for predicting no change", "least_change_taken_as_resolved": "17%"}}}, "atoms_in_the_cell": {"O": 71, "Ta": 18, "Ti": 13}, "density_g_per_cm3": 6.133, "youngs_modulus_gpa": 64.897, "mean_coordination": 5.452, "mean_bond_length_angstrom": 1.928, "formation_energy_ev_per_atom": -3.108, "static_dielectric_constant": 22.682, "refractive_index": 2.179, "tauc_gap_ev": 4.362, "bulk_modulus_gpa": 62.847, "shear_modulus_gpa": 24.436, "electronic_dielectric_constant": 4.523, "hse06_gap_between_levels_at_gamma_ev": 4.306, "failures": [], "structure_from_the_learned_potential": {"cubic_cell_side_angstrom": 11.19, "positions_angstrom": {"O": [[8.761, 2.176, 0.88], [3.386, 3.441, 5.355], [6.661, 6.626, 1.483], [1.491, 2.899, 9.49], [0.821, 7.253, 0.185], [3.419, 6.371, 5.174], [4.512, 1.97, 1.958], [0.805, 2.547, 6.605], [4.742, 7.808, 3.14], [5.372, 4.85, 2.747], [2.613, 0.421, 11.141], [5.085, 7.095, 9.868], [3.129, 9.313, 4.621], [11.137, 0.895, 10.8], [10.381, 7.939, 3.594], [2.132, 0.004, 6.8], [0.25, 9.515, 1.538], [8.803, 3.874, 5.313], [7.867, 0.388, 3.382], [9.143, 6.81, 5.82], [4.962, 10.189, 10.171], [10.274, 4.44, 7.314], [9.226, 1.684, 7.391], [5.36, 1.788, 4.437], [10.428, 0.459, 2.253], [8.296, 4.937, 0.728], [9.463, 7.719, 0.914], [4.964, 1.449, 9.762], [2.372, 8.639, 9.442], [5.567, 10.628, 3.571], [7.113, 0.302, 6.154], [0.588, 10.147, 4.572], [1.673, 5.992, 9.175], [1.163, 4.022, 0.437], [3.666, 5.238, 0.179], [9.152, 3.972, 9.66], [1.766, 7.614, 2.767], [2.486, 10.591, 2.465], [2.808, 4.316, 2.6], [1.23, 2.032, 1.946], [10.114, 1.738, 4.591], [6.129, 4.269, 5.527], [7.784, 6.446, 9.692], [7.666, 5.442, 7.474], [10.171, 3.428, 2.658], [3.332, 8.485, 7.019], [1.016, 4.569, 4.305], [7.512, 1.589, 9.756], [3.781, 4.217, 8.735], [11.159, 5.768, 2.07], [7.376, 2.779, 2.912], [6.051, 0.342, 0.892], [3.643, 8.608, 0.853], [8.843, 9.635, 5.525], [6.173, 3.551, 0.681], [7.092, 8.729, 10.953], [0.445, 8.438, 6.554], [6.275, 6.738, 5.087], [10.338, 6.824, 8.897], [3.4, 2.78, 0.005], [7.883, 5.667, 3.532], [6.254, 4.144, 9.433], [1.934, 1.313, 4.444], [6.361, 2.438, 7.402], [7.397, 10.535, 8.7], [5.22, 6.453, 7.412], [5.806, 9.048, 5.871], [10.893, 9.372, 9.96], [3.958, 2.043, 7.203], [7.42, 8.676, 3.515], [8.648, 10.689, 0.269]], "Ta": [[7.874, 3.16, 10.772], [10.127, 2.826, 6.249], [0.692, 4.125, 2.395], [10.482, 10.442, 0.243], [6.976, 10.509, 10.524], [0.676, 7.658, 9.658], [6.083, 1.062, 2.824], [2.037, 9.477, 6.113], [2.431, 4.531, 9.99], [4.046, 8.572, 10.27], [10.105, 8.314, 5.354], [6.969, 10.04, 4.884], [4.366, 3.982, 1.415], [1.007, 0.212, 3.245], [9.186, 1.797, 2.872], [7.683, 5.399, 5.508], [3.156, 8.745, 2.759], [1.45, 1.982, 0.002]], "Ti": [[4.298, 1.031, 0.189], [7.217, 4.607, 2.162], [9.293, 5.378, 8.496], [7.557, 0.989, 7.767], [2.331, 1.781, 6.18], [6.212, 5.888, 8.866], [2.789, 4.864, 4.427], [6.461, 7.221, 3.267], [4.655, 7.45, 6.083], [5.168, 2.815, 5.823], [5.003, 2.818, 8.661], [11.083, 7.593, 1.905], [7.945, 7.045, 0.264]]}}, "structure_relaxed_by_dft": {"cubic_cell_side_angstrom": 11.073, "positions_angstrom": {"O": [[8.601, 1.992, 0.801], [3.361, 3.412, 5.539], [6.779, 6.64, 1.361], [1.443, 2.803, 9.425], [0.492, 6.929, 0.074], [3.248, 6.211, 5.171], [4.35, 2.07, 2.143], [0.946, 2.432, 6.736], [4.68, 7.701, 3.124], [5.356, 4.999, 2.742], [2.462, 0.416, 0.015], [5.082, 6.836, 9.853], [3.088, 9.143, 4.617], [10.839, 0.781, 10.685], [10.253, 8.03, 3.432], [2.189, 10.962, 6.945], [0.448, 9.371, 1.301], [8.842, 3.808, 5.095], [7.724, 0.358, 3.376], [9.173, 6.772, 5.621], [4.929, 9.979, 9.326], [10.355, 4.433, 7.082], [9.309, 1.725, 6.965], [5.187, 1.728, 4.494], [10.158, 0.169, 2.157], [8.3, 4.665, 0.766], [9.309, 8.216, 0.782], [4.922, 1.271, 9.886], [2.502, 8.352, 9.604], [5.406, 10.445, 3.58], [6.98, 0.4, 5.964], [0.491, 9.999, 4.658], [1.685, 5.825, 8.998], [0.99, 3.935, 0.483], [3.459, 5.256, 0.338], [9.181, 3.882, 9.493], [1.857, 7.635, 2.508], [2.375, 10.61, 2.588], [2.653, 4.287, 2.794], [1.025, 1.946, 2.008], [10.357, 1.605, 4.273], [6.226, 4.16, 5.36], [7.773, 6.581, 9.654], [7.721, 5.417, 7.374], [9.839, 3.425, 2.548], [3.329, 8.253, 7.051], [0.716, 4.105, 4.485], [7.289, 1.645, 9.561], [3.885, 4.009, 8.875], [0.031, 5.785, 2.311], [7.219, 2.682, 2.873], [5.793, 0.369, 0.973], [3.937, 9.037, 0.892], [8.723, 9.563, 5.533], [6.001, 3.569, 0.715], [6.487, 8.9, 10.833], [0.487, 8.249, 6.534], [6.25, 6.61, 5.023], [10.292, 6.796, 8.576], [3.248, 2.797, 0.166], [7.868, 5.628, 3.424], [6.382, 4.129, 9.391], [2.003, 1.251, 4.577], [6.442, 2.522, 7.339], [7.41, 10.543, 8.41], [5.195, 6.253, 7.335], [5.738, 8.887, 5.889], [10.832, 9.248, 9.723], [4.098, 1.921, 7.306], [7.329, 8.566, 3.467], [8.33, 10.571, 10.981]], "Ta": [[7.84, 3.246, 10.617], [10.327, 2.891, 5.885], [0.52, 4.053, 2.418], [10.165, 10.114, 0.195], [6.635, 10.794, 10.098], [0.72, 7.541, 9.485], [5.92, 1.04, 2.864], [2.071, 9.286, 6.154], [2.396, 4.423, 9.951], [4.275, 8.498, 10.205], [10.088, 8.367, 5.232], [6.857, 9.881, 4.847], [4.255, 4.047, 1.552], [0.867, 0.331, 3.397], [9.043, 1.655, 2.666], [7.757, 5.376, 5.383], [3.21, 8.827, 2.687], [1.212, 1.878, 0.012]], "Ti": [[4.058, 1.132, 0.435], [7.173, 4.476, 2.155], [9.371, 5.289, 8.285], [7.661, 1.071, 7.466], [2.441, 1.633, 6.328], [6.27, 5.864, 8.802], [2.509, 4.678, 4.627], [6.377, 7.094, 3.17], [4.607, 7.257, 6.02], [5.191, 2.828, 5.836], [5.145, 2.657, 8.727], [0.012, 7.639, 1.83], [7.692, 7.579, 0.142]]}}, "run_times": ["melt and quench on the learned potential PET-MAD-S 1.6 (with VASP's single points, to correct its pressure), 6 runs (102 atoms): 4,856 to 12,454 s each on 4 vCPUs (AMD EPYC, Intel Xeon).", "r²SCAN+rVV10 relaxation in VASP, 6 runs (102 atoms): 874 to 2,028 s each on 16 vCPUs (AMD EPYC, Intel Xeon).", "r²SCAN response to a field in VASP, 4 runs (102 atoms): 1,545 to 2,918 s each on 16 vCPUs (AMD EPYC, Intel Xeon).", "r²SCAN+rVV10 force constants in VASP, 4 runs (102 atoms): 640 to 1,084 s each on 16 vCPUs (AMD EPYC).", "r²SCAN+rVV10 elastic constants in VASP, 6 runs (102 atoms): 1,020 to 2,391 s each on 16 vCPUs (AMD EPYC, Intel Xeon).", "HSE06 levels in VASP, 4 runs (102 atoms): 311 to 452 s each on 16 vCPUs (AMD EPYC).", "r²SCAN optical spectrum in VASP, 4 runs (102 atoms): 550 to 1,140 s each on 16 vCPUs (AMD EPYC, Intel Xeon)."]}